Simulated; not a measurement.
{"property": "XPS core-level shifts at a defect", "host": "zinc-blende BAs", "formula": "BAs", "space_group": "F-43m", "defect": "Si on a site of B next to a vacancy of B", "symbol": "Si_B–v_B(-2)", "charge": -2, "series": ["Core-level shifts of Si in zinc-blende BAs", "Core-level shifts of the host's atoms around a guest on a site of B next to a vacancy of B in zinc-blende BAs"], "method": "Every value is calculated by DFT, and not measured, in the plane-wave PAW program VASP 6.6.1. The cell has 216 sites, on a lattice from r²SCAN in our DFT code, with one mean-value k-point, a cutoff of 320 eV and the PAW files As_GW, B_GW and Si_GW. The start is the lowest state of this charge in an earlier search of many sites, shapes and spins, in r²SCAN and HSE06. Its relaxation is in the meta-GGA r²SCAN, as a closed shell. That state's bonds, charges and core levels are used to choose at most three atoms, within 5.5 Å of the defect. On that structure, r²SCAN, the screened hybrid HSE06 and the GGA PBEsol give each one's binding energy as the difference of two total energies (ΔSCF), without and with a whole core hole. Its electron leaves the cell, the valence electrons relax, and the atoms and the other core electrons are held. The hole has no spin, and there is no spin–orbit coupling. Such an energy holds a constant of the PAW file, so only its shift is given, from a reference in the same supercell. Our own code aligns each cell with the perfect one by its far atoms' core levels, and takes out the potential of a charged defect's images, as Kumagai and Oba's point charges (Phys. Rev. B 89, 195205) in the crystal's calculated static permittivity. The warm-ups start from neutral atoms' density, which in a charged cell draws a harmless warning from VASP's mixer (BRMIX).", "definitions": "A positive shift is to a higher binding energy. It's that between two peaks of one sample, with one Fermi level, in the limit of few defects. A defect that moves the Fermi level also moves all the peaks together, which isn't counted. A charged defect's own potential is counted, with no screening by free carriers or by a nearby defect of the other sign. The initial-state part is from the Kohn–Sham core level in the ground state, and the screening part is the rest, which is negative where the electrons screen the hole better than at the reference. The final state is the one that an SCF with a closed shell reached, and there are no satellites, widths or intensities. Few atoms lie beside a dilute defect, so a shift doesn't show that its peak could be seen. A small v is a vacancy.", "lab_check": "This method missed its lab check, whose mark was a mean miss of 25%. On 36 shifts of a host's atom with one or two known bonds changed, r²SCAN's mean miss was 0.63 eV, or 56% of the measured shifts' mean size (59% in HSE06 and 52% in PBEsol). Of the 34 that were measured at 0.3 eV or more, it gave 33 the right sign and 1 almost no shift, but it gave the smaller shift of Si–H in silicon the wrong sign. All are lines of O, C, Si, Ge or As, so no metal's line was checked, and none was measured at a lone defect in a bulk crystal. They are of the same bond at a surface, at an interface or in a film, where its strain, screening and charge differ. Our shift was too large in 13 of the 14 where our defect was charged (mostly O–H), and too small in 15 of the 22 where it was neutral. On 6 shifts between two forms of a guest, mostly in heavily doped or implanted samples, r²SCAN's mean miss was 2.55 eV (89%), with every sign right. Most of that miss is from two shifts in SiO₂ between forms of opposite charge, which it made about 2.5 times too large.", "known_error": "In our tests in r²SCAN, a cell about twice as large moved 35 shifts at 16 charged defects by a mean 0.02 eV (1.5% of their mean size) and at most 0.08, and 12 shifts at 6 neutral ones by a mean 0.04 eV (6%) and at most 0.15, at a deep defect in silicon. A cutoff of 600 eV with harder PAW files for the light elements moved 20 shifts by a mean 0.01 eV (0.7%). Like atoms' core levels in the perfect cells differ by up to 0.04 eV, and mostly by under 0.01, so a shift of under 0.1 eV means little. Searching 61 defects again, with three times the random moves, found a lower state at 7 of their 183 stable charges (4%).", "notes": ["With one k-point, atoms that should be alike beside a deep defect in silicon can differ in their places and shifts, and the most shifted of them is the one given. This host has shown the same error.", "In our tests on a few gas molecules, the frozen core of this PAW file for Si made Si 2p shifts about 10% larger than all-electron ΔSCF's in PySCF with bonds to F or Cl, and about 20% with bonds to O.", "This PAW file for As freezes the shallow 3d shell that holds the hole, which can put its shifts off, above all beside O or F. "], "lines": [{"line": "Si 2p", "atom": "Si1", "which": "the defect's own Si", "neighbours_in_r²SCAN": "4 As at 2.26 to 2.30 Å", "against": "the line of Si_B(+1) in the same crystal", "shift_eV": {"r²SCAN": -1.39, "HSE06": -1.4, "PBEsol": -1.35}, "agreement_between_methods": "The three methods agree on the sign. They span 0.05 eV, or 4% of their mean size.", "parts_in_r²SCAN_eV": {"initial_state": -1.35, "screening": -0.04}, "alignment_and_images_included_in_r²SCAN_eV": -0.89, "reference_sites_in_r²SCAN": [{"neighbours": "4 As at 2.28 Å"}]}, {"line": "As 3d", "atom": "As2", "which": "the As whose bonds the defect changes most, or one of several such, which is on or near a site of its own, 1.8 Å from the nearest part of the defect", "neighbours_in_r²SCAN": "2 B at 2.08 Å and 1 Si at 2.26 Å", "against": "the line of As in the perfect crystal", "shift_eV": {"r²SCAN": -1.79, "HSE06": -1.8, "PBEsol": -1.7}, "agreement_between_methods": "The three methods agree on the sign. They span 0.10 eV, or 6% of their mean size.", "parts_in_r²SCAN_eV": {"initial_state": -1.71, "screening": -0.08}, "alignment_and_images_included_in_r²SCAN_eV": -0.55, "reference_sites_in_r²SCAN": [{"neighbours": "4 B at 2.07 Å"}]}, {"line": "As 3d", "atom": "As3", "which": "of the As at and around the defect, the one with the largest initial-state shift, which is on or near a site of its own, 2.0 Å from the nearest part of the defect", "neighbours_in_r²SCAN": "3 B at 2.07 Å", "against": "the line of As in the perfect crystal", "shift_eV": {"r²SCAN": -2.16, "HSE06": -2.19, "PBEsol": -2.04}, "agreement_between_methods": "The three methods agree on the sign. They span 0.15 eV, or 7% of their mean size.", "parts_in_r²SCAN_eV": {"initial_state": -2.13, "screening": -0.03}, "alignment_and_images_included_in_r²SCAN_eV": -0.54, "reference_sites_in_r²SCAN": [{"neighbours": "4 B at 2.07 Å"}]}], "structure_in_r²SCAN": {"shape": "One Si lies on a 4-fold site of B, with 4 As at 2.26 to 2.30 Å. A 4-fold site of B is empty, 3.27 Å from the Si.", "largest_force_eV_per_Å": 0.03, "triplet_above_the_closed_shell_at_this_structure_and_k_point_eV": 1.16, "nearest_and_most_shifted_atoms": {"columns": "atom, x, y and z (Å from the defect's middle), and initial-state shift (eV; As 3d, B 1s and Si 2p) from its own site in the perfect crystal, or for one of the defect's own atoms from its reference", "rows": ["Si1 1.156 -0.043 -1.156 -1.35", "As2 -0.203 -1.223 0.204 -1.71", "As3 0.000 1.190 2.311 -2.13", "As4 -2.311 1.190 0.000 -2.13", "As5 -2.316 -1.112 2.316 -2.05", "As6 2.536 -1.242 -2.536 -0.39", "As7 -0.078 1.342 -2.512 -0.48", "As8 2.512 1.342 0.077 -0.48", "B9 -1.164 -2.382 -1.229 -0.83", "B10 1.229 -2.382 1.165 -0.83", "B11 -1.119 2.428 3.540 -0.95", "B12 -3.540 2.428 1.120 -0.95", "B13 -3.546 0.010 3.547 -0.97", "B14 -1.191 -2.347 3.548 -0.95", "B15 -3.548 -2.347 1.192 -0.95", "B16 1.235 0.082 3.552 -0.97", "B17 -3.552 0.083 -1.234 -0.96"]}, "references": {"Si_B(+1)": "One Si lies on a 4-fold site of B, with 4 As at 2.28 Å."}, "primitive_cell_Å": ["2.3922 -2.3922 0.0000", "-2.3922 0.0000 -2.3922", "2.3922 2.3922 0.0000"], "supercell_matrix": [[-3, 0, 3], [-3, 0, -3], [-3, -6, -3]], "nearest_image_Å": 14.4}, "run_times": ["r²SCAN relaxation in VASP, with core levels and a triplet's single point, 2 runs (215 to 216 atoms): 408 to 427 s each on 16 vCPUs (AMD EPYC).", "r²SCAN relaxation of the perfect cell in VASP, with core levels (216 atoms): 388 s on 16 vCPUs (AMD EPYC).", "r²SCAN single point in VASP, and its Bader charges in critic2 (216 atoms): 219 s on 16 vCPUs (Intel Xeon).", "r²SCAN single points without a core hole and with each, in VASP, from a semilocal warm-up, 3 runs (215 to 216 atoms): 354 to 887 s each on 16 vCPUs (AMD EPYC, Intel Xeon).", "HSE06 single point without a core hole, in VASP, from a semilocal warm-up, 3 runs (215 to 216 atoms): 762 to 770 s each on 16 vCPUs (AMD EPYC, Intel Xeon).", "HSE06 single point with a core hole, in VASP, from a semilocal warm-up, 5 runs (215 to 216 atoms): 546 to 1,213 s each on 16 vCPUs (AMD EPYC, Intel Xeon).", "PBEsol single points without a core hole and with each, in VASP, from a semilocal warm-up, 3 runs (215 to 216 atoms): 158 to 313 s each on 16 vCPUs (Intel Xeon).", "PBEsol single point without a core hole, in VASP, from a semilocal warm-up (216 atoms): 89 s on 16 vCPUs (AMD EPYC)."]}